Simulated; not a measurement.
{"formula": "CoBr2", "space_group": "P-3m1", "property": "relaxed structure and ground state", "method": {"name": "PBE", "program": "dft", "in_general": "The crystal is relaxed with density functional theory in a plane-wave PAW code, using PBE, a GGA functional, with spin. DFT starts from a learned potential's guess (PET-MAD or PET-OMat) where that lies near the starting structure, and from the starting structure too where the guess goes far. A few collinear magnetic orders are tried wherever a moment survives, and the relaxation keeps the starting symmetry unless such an order lowers it. All this is at 0 K, for perfectly ordered crystals, without zero-point energy, spin–orbit coupling, a Hubbard U or long-range dispersion forces."}, "values": {"volume_Å3_per_atom": 28.65, "density_g_per_cm3": 4.23, "formation_energy_eV_per_atom": -0.309, "band_gap_eV": 0.35, "least_direct_gap_eV": 0.4, "magnetic_order": "antiferromagnetic", "net_spin_moment_μB_per_formula_unit": 0.0, "largest_atomic_spin_moment_μB": 2.43}, "structure": {"cell": {"a": 3.763, "c": 7.009}, "sites": [["Co", "1a", 0, 0, 0], ["Br", "2d", "1/3", "2/3", 0.2005]], "relaxed_in": "PBE", "starting_structure": "a calculated one from the Materials Project", "before_relaxation": {"space_group": "P-3m1", "cell": {"a": 3.743, "c": 6.413}, "sites": [["Co", "1a", 0, 0, 0], ["Br", "2d", "1/3", "2/3", 0.222]]}}, "measured": ["Measured at an unlisted temperature: a = 3.728 Å and c = 6.169 Å (Wilkinson et al., Physical Review, 1959; COD 9016149). The relaxed volume is 15.8% larger. Only the cell is compared, since that entry's coordinates are uncertain."], "notes_on_the_results": {"notes": ["Relaxed CoBr₂: space group P-3m1, 3 atoms in the primitive cell, 28.65 Å³ per atom, 4.23 g/cm³", "Neighbours: Co has 6 Br at 2.59 Å [CoBr₆ octahedron, angles 87 to 93°]. Br has 3 Co at 2.59 Å. The shortest Co–Co distance is 3.76 Å.", "The strongest bonds, judged by their lengths, form layers, and the shortest contact between those is Br–Br at 4.73 Å.", "Formation energy: −0.309 eV per atom, from ferromagnetic hcp Co (space group P6_3/mmc) and solid Br₂ (space group Cmce).", "Magnetism: antiferromagnetic, with no net moment. Spins are opposed in 2/3 of the Co–Co pairs at 3.76 Å. The moments within atomic spheres, whose radii are about 0.4 of each atom's shortest bond and so grow with it, are Co ±2.43, Br ±0.05 μB.", "This is the lowest state found from 13 collinear starts. On the structure relaxed from parallel spins, rougher runs with fewer k-points give the states these energies in meV per Co, by the share of Co–Co pairs that are opposed: none at 3.75 Å, none at 6.50 Å and all at 7.10 Å, −1.0; this order (2/3 at 3.75 Å, 1/3 at 6.50 Å and all at 7.10 Å), −0.8; 2/3 at 3.75 Å, 1/3 at 6.50 Å and none at 7.10 Å, −0.8; none at 3.75 Å, none at 6.50 Å and half at 7.10 Å, −0.5; parallel, 0. With each relaxed and with the full k-points, this state lies 3.0 meV per Co below parallel spins. The order that is lowest in the list ends 1.8 meV per Co above this one. The list leaves out further states, from +6.2 up.", "This order strains the crystal by up to 0.3% and shifts atoms by up to 0.02 Å, which is averaged out in the structure above.", "Band gap (PBE): 0.35 eV, indirect. The least direct gap is 0.40 eV. That is in the zone of the magnetic cell, which is 4 times as large as the crystal's primitive cell and folds its bands."]}, "run_times": {"this_calculation": ["PBE single point, 16 runs: from 4 s (6 atoms, 144 k-points, spin-polarised, light settings) to 79 s (12 atoms, 48 k-points, spin-polarised, light settings) on 4 vCPUs (Intel Xeon), summing to 6.2 min.", "PBE relaxation, 3 runs (spin-polarised): from 32 s (3 atoms, 576 k-points, 2 steps) to 85 s (3 atoms, 288 k-points, 13 steps) on 4 vCPUs (Intel Xeon), summing to 2.6 min.", "PBE relaxation, 3 runs (spin-polarised): from 13 s (6 atoms, 288 k-points, 9 steps) to 25 s (12 atoms, 48 k-points, 9 steps) on 16 vCPUs, summing to 52 s.", "PBE single point with band energies, 2 runs (12 atoms, 144 k-points, spin-polarised): 11 s (bands at 46 k-points) and 57 s (bands at 111 k-points) on 16 vCPUs.", "Together these used 68 vCPU-minutes."]}}